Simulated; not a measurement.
{"formula": "C4H14N2O10S2V", "space_group": "P-1", "property": "refractive index and optical absorption", "method": {"name": "r²SCAN+U+rVV10 by independent particles, moved to HSE06's gap, without excitons, local fields, phonons or spin–orbit coupling", "program": "dft", "known_error": "We have no test on magnets, and in our tests on 54 other crystals with direct gaps over 1.2 eV, it missed the refractive index measured below the gap by 3% on average."}, "notes": ["In a magnet one shift for all transitions is crude, and those within an ion's own shell, which colour many such crystals, are missing. Local fields would lower the index and the absorption most for light polarised perpendicular to its chains.", "The onsets share the error of HSE06's gap. In our tests on seven magnetic oxides of Ti or V, HSE06's gap was 0.9 to 2.2 eV wider than the measured one.", "Coordinates of k are in the reciprocal axes of the conventional cell.", "The remaining notes are on the crystal's structure and ground state.", "r²SCAN+U+rVV10 can choose the wrong magnetic order, or give one to a crystal that really has none.", "A U can give moments to a compound with one d electron that really has none, as it does the metal SrVO₃, and VO₂, whose ions really pair."], "caution": "The crystal's structure or ground state is in some doubt; see the notes after the results.", "values": {"refractive_index_at_long_wavelengths": 1.6, "electronic_permittivity": 2.56, "refractive_index_at_589_nm": 1.61, "refractive_index_at_589_nm_by_polarisation": {"at 30° from b": 1.58, "at 4° from a": 1.6, "at 11° from c": 1.65}, "birefringence_at_long_wavelengths": 0.063, "birefringence_at_589_nm": 0.068, "abbe_number": 66, "onset_of_direct_absorption_at_1_per_μm_eV": 6.08, "onset_above_band_gap_eV": 1.81, "onset_of_direct_absorption_at_10_per_μm_eV": 7.1, "direct_absorption_at_589_nm_per_μm": 0, "efficiency_of_an_ideal_solar_cell_0.5_μm_thick_by_direct_absorption_percent": 0.0}, "structure": {"cell": {"a": 6.217, "b": 6.961, "c": 15.356, "alpha": 90.02, "beta": 91.25, "gamma": 115.89}, "sites": [["N", "2i", 0.0177, 0.1229, 0.0771], ["N", "2i", 0.1577, 0.5675, 0.5747], ["H", "2i", -0.0021, 0.7572, 0.3928], ["H", "2i", 0.0183, 0.2571, 0.1063], ["H", "2i", 0.0291, 0.0241, 0.1254], ["H", "2i", 0.0613, 0.601, 0.6211], ["H", "2i", 0.1558, 0.307, 0.5071], ["H", "2i", 0.2256, 0.8705, 0.0173], ["H", "2i", 0.2269, 0.303, 0.9748], ["H", "2i", 0.2805, 0.8749, 0.5222], ["H", "2i", 0.2457, 0.0521, 0.6977], ["H", "2i", 0.3197, 0.5922, 0.6035], ["H", "2i", 0.3232, 0.6844, 0.4564], ["H", "2i", 0.3567, 0.0341, 0.9254], ["H", "2i", 0.3892, 0.252, 0.0607], ["H", "2i", 0.5074, 0.0592, 0.6994], ["V", "2i", 0.4422, 0.5717, 0.2324], ["C", "2i", 0.034, 0.3375, 0.5487], ["C", "2i", 0.1994, 0.7109, 0.4985], ["C", "2i", 0.2139, 0.9867, 0.9722], ["C", "2i", 0.2275, 0.1823, 0.0198], ["O", "2i", 0.0051, 0.11, 0.3566], ["O", "2i", 0.0683, 0.7999, 0.1617], ["O", "2i", 0.1348, 0.5842, 0.8633], ["O", "2i", 0.1278, 0.5626, 0.2647], ["O", "2i", 0.2417, 0.4242, 0.7407], ["O", "2i", 0.2824, 0.2459, 0.2364], ["O", "2i", 0.3699, 0.0646, 0.3588], ["O", "2i", 0.3904, 0.4192, 0.3738], ["O", "2i", 0.4115, 0.1312, 0.7203], ["O", "2i", 0.4368, 0.5948, 0.1298], ["S", "2i", 0.045, 0.4104, 0.7996], ["S", "2i", 0.2574, 0.2024, 0.3325]], "relaxed_in": "r²SCAN+U+rVV10 (U = 1 eV on V)", "starting_structure": "a measured one from the Crystallography Open Database"}, "ground_state": {"method": "r²SCAN+U+rVV10", "program": "dft", "energy_above_hull_meV_per_atom": 114, "magnetic_order": "ferromagnetic", "kind_of_order_is_decided_in_this_method": false}, "notes_on_the_results": {"notes": ["Every transition is moved up by 1.69 eV, which makes the least direct gap 4.40 eV, as in HSE06. The band gap in HSE06 is 4.27 eV, and without phonons nothing is absorbed between the two.", "The transition across r²SCAN+U+rVV10's least direct gap, at the zone-boundary point k = (−0.5, 0.5, 0.5), is forbidden or nearly so: its Kane energy 2|p|²/m is under 0.01 eV. The first transition at that point whose mean Kane energy is 1 eV or more lies 2.68 eV higher.", "Direct absorption that is under 1 per μm, but can still matter in a thick piece, begins at the least direct gap of 4.40 eV.", "Some polarisation reaches 1 per μm at 5.87 eV, and each has done so by 6.26 eV. But they don't all reach it at once until 6.53 eV.", "Up to 11 eV, the mean ε₂, smoothed, has peaks of 1.2 at 7.2 eV, 1.7 at 8.0 eV and 1.0 at 8.8 eV.", "The remaining notes are on the crystal's structure and ground state.", "The magnetic order is undecided, since the lowest states are too close to rank with confidence.", "The gap depends on the order: in r²SCAN+U+rVV10 and on the same k-points, another state, with opposed spins and no net moment, has a gap that is 0.17 eV wider."]}, "run_times": {"this_property": ["HSE06 single point with band energies (66 atoms, 16 k-points, bands at 4 k-points, spin-polarised): 83 s on 32 vCPUs (AMD EPYC).", "r²SCAN+U+rVV10 single point with independent-particle optics, 2 runs (66 atoms, 72 k-points, spin-polarised): 3.9 min (1 k-point for the optics, 100 empty bands) and 70 min (161 empty bands) on 16 vCPUs (AMD EPYC).", "Together these used 20 vCPU-hours."]}}